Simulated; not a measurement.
{"formula": "CuSe2O5", "space_group": "P2_1/c", "property": "electric field gradients and quadrupole couplings", "method": {"name": "r²SCAN+U (U = 3 eV on Cu)", "program": "dft", "known_error": "In our tests on 74 crystals, none a known magnet or with a U, 83 quadrupole couplings lay typically 10% from the measured ones, but small ones can be far off, and in four salts with nearly degenerate d orbitals Fe's Mössbauer splittings were mostly 1.6 to 3 times too large."}, "notes": ["The gradients are for atoms at rest. Vzz is the tensor's principal value of largest size. A coupling is the size of eQVzz/h, for the isotope's tabulated quadrupole moment Q (Stone, IAEA, INDC(NDS)-0833, 2021). A site's number counts its element's sites in the structure's order.", "The gradients are those of the magnetic state, whose order, uneven filling of the orbitals or slight distortion can give a site a gradient or an asymmetry that the structure's symmetry forbids. Where it makes a site's atoms differ, the largest is given. An NQR line leaves out the hyperfine field of that order, which would split it.", "The remaining notes are on the crystal's structure and ground state.", "In our tests on ten oxides and oxychlorides of divalent Cu, the gap in r²SCAN with a U missed measured ones by 0.4 eV on average, and was from 1.0 too narrow to 0.4 too wide.", "r²SCAN+U can choose the wrong magnetic order, or give one to a crystal that really has none."], "caution": "Some of these results are doubtful; see the notes after them.", "structure": {"cell": {"a": 7.023, "b": 8.85, "c": 7.583, "beta": 108.3}, "sites": [["Cu", "4e", 0.1705, 0.0173, 0.2033], ["Se", "4e", 0.1635, 0.6884, 0.0283], ["Se", "4e", 0.3827, 0.2053, 0.9304], ["O", "4e", 0.0236, 0.6118, 0.8285], ["O", "4e", 0.1111, 0.6251, 0.4929], ["O", "4e", 0.2208, 0.1521, 0.4161], ["O", "4e", 0.3902, 0.6845, 0.9567], ["O", "4e", 0.382, 0.1188, 0.1275]], "relaxed_in": "r²SCAN+U (U = 3 eV on Cu)", "starting_structure": "a calculated one from the Open Quantum Materials Database"}, "values": {"sites": {"Cu": {"Vzz_1e21_V_per_m2": -17.1, "asymmetry": 0.25, "Vzz_axis": "at 88° to its shortest bond (to O)", "isotope": "63Cu", "quadrupole_coupling_size_MHz": 91.1, "highest_NQR_line_MHz": 46.0}, "Se1": {"Vzz_1e21_V_per_m2": -37.0, "asymmetry": 0.51}, "Se2": {"Vzz_1e21_V_per_m2": -36.8, "asymmetry": 0.4}, "O1": {"Vzz_1e21_V_per_m2": 14.7, "asymmetry": 0.56, "isotope": "17O", "quadrupole_coupling_size_MHz": 9.12, "highest_NQR_line_MHz": 2.59}, "O2": {"Vzz_1e21_V_per_m2": 13.3, "asymmetry": 0.44, "isotope": "17O", "quadrupole_coupling_size_MHz": 8.24, "highest_NQR_line_MHz": 2.39}, "O3": {"Vzz_1e21_V_per_m2": 13.8, "asymmetry": 0.37, "isotope": "17O", "quadrupole_coupling_size_MHz": 8.54, "highest_NQR_line_MHz": 2.5}, "O4": {"Vzz_1e21_V_per_m2": -14.2, "asymmetry": 0.98, "isotope": "17O", "quadrupole_coupling_size_MHz": 8.81, "highest_NQR_line_MHz": 2.34}, "O5": {"Vzz_1e21_V_per_m2": 14.4, "asymmetry": 0.41, "isotope": "17O", "quadrupole_coupling_size_MHz": 8.91, "highest_NQR_line_MHz": 2.59}}}, "ground_state": {"method": "r²SCAN+U", "program": "dft", "energy_above_hull_meV_per_atom": 0, "magnetic_order": "antiferromagnetic"}, "notes_on_the_results": {"notes": ["By Löwdin's projections, Cu's d orbitals hold 9.24 electrons, and dxy + dx²−y² − (dxz + dyz)/2 − dz² is −0.68, with z along the axis of Vzz. These counts move charge from anions to cations, so they compare only between sites with like neighbours, and to about 0.03 electron. A positive imbalance makes Vzz more positive, but uneven p orbitals, which aren't counted, often outweigh it.", "Where the asymmetry is near 1, Vzz's sign and axis say little.", "The remaining notes are on the crystal's structure and ground state.", "The electrons with a U may settle in several states, and this is the lowest that a search found in this cell."]}, "run_times": {"this_property": ["r²SCAN+U single point with electric field gradients (32 atoms, 90 k-points, spin-polarised): 1.8 min on 16 vCPUs (AMD EPYC).", "r²SCAN+U single point (32 atoms, 90 k-points, spin-polarised): 1.9 min on 16 vCPUs (AMD EPYC).", "Together these used 59 vCPU-minutes."]}}